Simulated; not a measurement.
{"formula": "NiTiO3", "space_group": "R-3", "property": "relaxed structure and ground state", "method": {"name": "vdW-DF3-opt2", "program": "VASP 6.6.1", "in_general": "The crystal is relaxed with density functional theory in VASP, a plane-wave PAW code, using vdW-DF3-opt2, a nonlocal van der Waals functional, with spin. DFT starts from a learned potential's guess (PET-MAD or PET-OMat) where that lies near the starting structure, and from the starting structure too where the guess goes far. A few collinear magnetic orders are tried wherever a moment survives, and the relaxation keeps the starting symmetry unless such an order lowers it. All this is at 0 K, for perfectly ordered crystals, without zero-point energy, spin–orbit coupling or a Hubbard U. VASP gives the energies, forces and stresses, and our own optimiser moves the atoms and the cell, with the stress corrected for the finite cutoff.", "caveats": ["This functional's exchange is a GGA's, which makes a magnetic insulator's gap far too narrow, or closes it. In our test rev-vdW-DF2 gave NiCl₂ 1.0 eV, where HSE06 gave 4.2."]}, "notes": ["This functional's exchange is a GGA's, which makes a magnetic insulator's gap far too narrow, or closes it. In our test rev-vdW-DF2 gave NiCl₂ 1.0 eV, where HSE06 gave 4.2."], "values": {"volume_Å3_per_atom": 9.97, "density_g_per_cm3": 5.15, "formation_energy_eV_per_atom": -2.267, "band_gap_eV": 1.04, "least_direct_gap_eV": 1.16, "magnetic_order": "antiferromagnetic", "net_spin_moment_μB_per_formula_unit": 0.0, "largest_atomic_spin_moment_μB": 1.47}, "structure": {"cell": {"a": 5.032, "c": 13.647}, "sites": [["Ni", "6c", 0, 0, 0.151], ["Ti", "6c", 0, 0, 0.356], ["O", "18f", 0.0121, 0.6981, 0.2523]], "relaxed_in": "vdW-DF3-opt2", "starting_structure": "a measured one from the Crystallography Open Database", "before_relaxation": {"space_group": "R-3", "cell": {"a": 5.032, "c": 13.792}, "sites": [["Ni", "6c", 0, 0, 0.1494], ["Ti", "6c", 0, 0, 0.3555], ["O", "18f", 0.0178, 0.7027, 0.2545]]}}, "measured": ["Measured at an unlisted temperature: a = 5.032 Å and c = 13.792 Å (Liferovich and Mitchell, Physics and Chemistry of Minerals, 2005; COD 9007389). The relaxed volume is 1.1% smaller. In the measured cell, the relaxed fractional coordinates put every atom within 0.04 Å of its measured place."], "notes_on_the_results": {"notes": ["Relaxed NiTiO₃: space group R-3, 10 atoms in the primitive cell, 9.97 Å³ per atom, 5.15 g/cm³", "Neighbours: Ni has 6 O (3 at 2.03 and 3 at 2.08 Å) [NiO₆ octahedron, angles 81 to 100°]. Ti has 6 O (3 at 1.88 and 3 at 2.10 Å) [TiO₆ octahedron, uneven bonds, angles 80 to 103°]. O has 2 Ti at 1.88 and 2.10 Å and 2 Ni at 2.03 and 2.08 Å. The shortest Ni–Ti distance is 2.80 Å, Ni–Ni 2.94 Å and Ti–Ti 2.97 Å.", "Formation energy: −2.267 eV per atom, from ferromagnetic fcc Ni (space group Fm-3m), ω-Ti (space group P6/mmm; vdW-DF3-opt2 puts this form 12 meV per atom lower than hcp Ti) and O₂ molecules.", "Magnetism: antiferromagnetic, with no net moment. Spins are parallel out to 2.94 Å, and opposed in all of the Ni–Ni pairs at 4.12 Å and in none at 5.03 Å. The spins form alternating (001) layers, 4.5 Å apart. The moments within atomic spheres, whose radii are about 0.4 of each atom's shortest bond and so grow with it, are Ni ±1.47, Ti ±0.06, O ±0.09 μB.", "This is the lowest state found from nine collinear starts. On the structure relaxed from parallel spins, rougher runs with fewer k-points give the states these energies in meV per Ni, by the share of Ni–Ni pairs that are opposed: this order (none at 2.94 Å and all at 4.12 Å), −14.8; all at 2.94 Å and none at 4.12 Å, −11.1; all at 2.94 Å and all at 4.12 Å, −10.8; 2/3 at 2.94 Å and none at 4.12 Å, −10.7; parallel, 0. With the full k-points, and relaxed only where that promised a gain, this state lies 15.0 meV per Ni below parallel spins. This order promised next to none, so its structure is the one to which the parallel start relaxed. The list leaves out further states, from −7.6 up.", "Band gap (vdW-DF3-opt2): 1.04 eV, indirect. The least direct gap is 1.16 eV. That is in the zone of the magnetic cell, which is twice as large as the crystal's primitive cell and folds its bands."]}, "run_times": {"this_calculation": ["VASP, vdW-DF3-opt2 single point, 7 runs (10 atoms): from 37 s (98 k-points, light settings) to 2.2 min (6×6×6 k-mesh, spin-polarised) on 16 vCPUs, summing to 7.6 min.", "VASP, vdW-DF3-opt2 single point, 7 runs (20 atoms, spin-polarised): from 1.8 min (49 k-points, light settings) to 4.6 min (64 k-points, light settings) on 32 vCPUs, summing to 18 min.", "The learned potential PET-OMat, finite-difference Hessian to precondition DFT's relaxation (10 atoms): 10 s on 4 vCPUs (AMD EPYC).", "VASP, vdW-DF3-opt2 relaxation (10 atoms, 98 k-points, spin-polarised, 4 steps): 4.5 min on 16 vCPUs (AMD EPYC).", "VASP, vdW-DF3-opt2 single point with band energies (20 atoms, 108 k-points, bands at 56 k-points, spin-polarised): 8.0 min on 32 vCPUs (Intel Xeon).", "Together these used 17 vCPU-hours."]}}